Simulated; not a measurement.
{"formula": "Ca3N2", "space_group": "Ia-3", "property": "surface energy and band edges", "of": {"face": "(1 1 0)", "terminations": ["Ca2N, with Ca2N2 at 0.32 Å beneath it as cut", "N, with 3 Ca at 0.16 Å beneath it as cut"]}, "method": {"name": "r²SCAN on a slab, with HSE06 for the band edges that are marked so", "program": "dft", "known_error": "In our tests on ten faces, ionisation energies were on average 0.4 eV off in HSE06 and 0.8 in r²SCAN, and up to 1.1 and 1.7 too low (MgO), and seven faces' affinities 0.3 and 0.4 eV off on average, and up to 0.9 and 1.2; the surface energy is untested."}, "notes": ["The band edges are the crystal's own, and leave out the face's states in the gap, which either side may hold.", "The cut breaks 13.1 Ca–N (2.44 to 2.46 Å) bonds per nm², for the two new faces together.", "The slab's two sides differ, so its energy and stress are their means, and any pair of numbers is in the order of the terminations.", "The slab is bare and stoichiometric. A learned potential (PET-OMat) chose its cut and starting positions, from which r²SCAN relaxed it, with its middle held. A reconstruction may have been missed.", "The remaining notes are on the crystal's structure and ground state.", "The gap in r²SCAN is typically 20 to 30% too narrow, by our tests."], "structure": {"cell": {"a": 11.402}, "sites": [["Ca", "48e", 0.096, 0.1396, 0.6326], ["N", "8a", 0, 0, 0], ["N", "24d", 0.2893, 0, 0.25]], "relaxed_in": "r²SCAN", "starting_structure": "a calculated one from the Materials Project", "slab": {"atoms": 120, "thickness_A": 24.2, "surface_cell": {"a": 9.87, "b": 9.87, "gamma": 109.5}}}, "values": {"mean_surface_energy_J_per_m2": 0.99, "ionisation_energy_eV": [3.07, 3.16], "electron_affinity_eV": [1.53, 1.62], "ionisation_energy_hse06_eV": [3.44, 3.54], "electron_affinity_hse06_eV": [1.38, 1.48], "filled_surface_states_above_valence_top_eV": 0.24, "empty_surface_states_below_conduction_bottom_eV": 0.47, "mean_tensile_surface_stress_averaged_over_directions_N_per_m": 0.7, "outer_atoms_move_out_from_slab_middle_A": [{"Ca": -0.08, "N": -0.4}, {"N": -0.47}]}, "ground_state": {"method": "r²SCAN", "program": "dft", "energy_above_hull_meV_per_atom": 0, "magnetic_order": "none"}, "run_times": {"this_property": ["The learned potential PET-OMat, first guess at the structure, which DFT may not use (40 atoms): 12 s on 4 vCPUs (AMD EPYC).", "The learned potential PET-OMat, screening and relaxations of candidate slabs, 4 runs: from 59 s (at most 128 atoms, 1 face) to 7.6 min (at most 200 atoms, 5 faces) on 16 vCPUs, summing to 15 min.", "r²SCAN relaxation in a fixed cell, 7 runs (cell with vacuum): from 44 s (80 atoms, 4 k-points, 5 steps) to 9.0 min (120 atoms, 12 k-points, 6 steps) on 16 vCPUs (AMD EPYC), summing to 27 min.", "r²SCAN relaxation in a fixed cell (240 atoms, 4 k-points, cell with vacuum, 4 steps): 8 s on one H100 GPU.", "r²SCAN relaxation in a fixed cell, 2 runs (200 atoms, 12 k-points, cell with vacuum): 8.1 min (5 steps) and 11 min (6 steps) on 32 vCPUs (AMD EPYC).", "r²SCAN single point, 15 runs: from 31 s (80 atoms, 4 k-points, cell with vacuum) to 18 min (200 atoms, 24 k-points, cell with vacuum) on 16 vCPUs (AMD EPYC), summing to 80 min.", "r²SCAN single point, 4 runs (40 atoms): from 14 s (3×3×3 k-mesh) to 89 s (44 k-points) on 4 vCPUs, summing to 3.9 min.", "r²SCAN single point (120 atoms, 9 k-points, cell with vacuum): 6 s on one H100 GPU.", "r²SCAN single point, 2 runs (200 atoms, 24 k-points, cell with vacuum): 10 to 11 min each on 32 vCPUs (AMD EPYC).", "r²SCAN single point with band energies, 2 runs (cell with vacuum): 5.5 min (120 atoms, 9 k-points, bands at 14 k-points) and 5.9 min (240 atoms, 4 k-points, bands at 6 k-points) on 16 vCPUs.", "r²SCAN single point with band energies (40 atoms, 3×3×3 k-mesh, bands at 1 k-point): 14 s on 4 vCPUs (Intel Xeon Platinum 8488C).", "r²SCAN single point with band energies (200 atoms, 24 k-points, bands at 14 k-points, cell with vacuum): 15 min on 32 vCPUs (AMD EPYC).", "HSE06 single point with band energies (40 atoms, 3×3×3 k-mesh, bands at 1 k-point): 34 s on 32 vCPUs (AMD EPYC).", "HSE06 single point, 4 runs (cell with vacuum): from 2.6 min (80 atoms, 4 k-points) to 24 min (120 atoms, 6 k-points) on 16 vCPUs (AMD EPYC), summing to 52 min.", "Together these used 79 vCPU-hours and 14 s of an H100.", "These runs were for 4 cuts of its faces together."]}}